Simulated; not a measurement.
{"formula": "C7H15BF3N3O3S", "space_group": "P-1", "property": "relaxed structure and formation energy", "method": {"name": "r²SCAN+rVV10", "program": "dft", "known_error": "On molecular and organic crystals with hydrogen in our tests, none with a Hubbard U, it put 14 formation energies 0.1 eV per atom below their measured enthalpies, and made volumes 5% too small, on average. Its competing phases and elements may have used any of our builds. Put on one zero, their energies agreed within 0.13 meV per atom in nine of ten, but about one magnetic run in fifty ended in another state."}, "notes": ["The hull is built from a list of measured and predicted phases of these elements, in the same method. Most of those were relaxed by a learned potential and then loosely by DFT, which in a few left the potential's cell as it was.", "The formation energy leaves out zero-point energy, which matters with so much hydrogen, and in our tests those of compounds rich in N–H bonds lay 0.06 to 0.19 eV per atom below their measured enthalpies.", "The cohesive energy is relative to free atoms, and not to free molecules.", "An organic compound can lie far above the hull and still keep, since its bonds change only over high barriers.", "The groups are judged by their atoms' distances, and leave out bonds to metals.", "A label such as C1 counts that element's sites, in the structure's order.", "Our list of phases has no other structure of this formula, so none was compared.", "In a crystal of molecules, the gap in r²SCAN+rVV10 was typically 35 to 45% narrower than by G₀W₀ in our tests."], "caution": "Some of these results are doubtful; see the notes after them.", "structure": {"cell": {"a": 8.462, "b": 9.229, "c": 9.811, "alpha": 114.37, "beta": 91.19, "gamma": 117.34}, "sites": [["C", "2i", -0.0339, 0.1312, 0.2096], ["C", "2i", 0.1743, 0.9565, 0.5925], ["C", "2i", 0.2378, 0.6428, 0.2225], ["C", "2i", 0.3294, 0.1445, 0.8371], ["C", "2i", 0.3046, 0.5477, 0.6037], ["C", "2i", 0.332, 0.1001, 0.5983], ["C", "2i", 0.3958, 0.6108, 0.1846], ["H", "2i", 0.0583, 0.8704, 0.2839], ["H", "2i", 0.0825, 0.9211, 0.9137], ["H", "2i", 0.0281, 0.2331, 0.9452], ["H", "2i", -0.0098, 0.2711, 0.2723], ["H", "2i", 0.061, 0.8389, 0.4954], ["H", "2i", 0.1055, 0.4037, 0.85], ["H", "2i", 0.0916, 0.1298, 0.2329], ["H", "2i", 0.1152, 0.51, 0.193], ["H", "2i", 0.1785, 0.6418, 0.0191], ["H", "2i", 0.2683, 0.7354, 0.3458], ["H", "2i", 0.3045, 0.8506, 0.1648], ["H", "2i", 0.3681, 0.2017, 0.9615], ["H", "2i", 0.3833, 0.1292, 0.5074], ["H", "2i", 0.3734, 0.5396, 0.0591], ["H", "2i", 0.4032, 0.5237, 0.2298], ["B", "2i", 0.0157, 0.7402, 0.1572], ["O", "2i", 0.3465, 0.7814, 0.8861], ["O", "2i", 0.385, 0.2388, 0.1828], ["O", "2i", 0.504, 0.097, 0.2852], ["N", "2i", 0.1765, 0.9869, 0.742], ["N", "2i", 0.1936, 0.7214, 0.1336], ["N", "2i", 0.4261, 0.2165, 0.7526], ["S", "2i", 0.4581, 0.7746, 0.7763], ["F", "2i", 0.133, 0.5164, 0.578], ["F", "2i", 0.2963, 0.4081, 0.6207], ["F", "2i", 0.3626, 0.542, 0.4763]], "relaxed_in": "r²SCAN+rVV10", "before_relaxation": {"source": "a measured one from the Crystallography Open Database", "space_group": "P-1", "cell": {"a": 8.166, "b": 9.504, "c": 9.852, "alpha": 109.25, "beta": 93.24, "gamma": 115.05}, "sites": [["C", "2i", 0.0067, 0.1414, 0.2365], ["C", "2i", 0.1688, 0.9622, 0.5842], ["C", "2i", 0.2541, 0.6517, 0.2126], ["C", "2i", 0.2928, 0.1146, 0.8204], ["C", "2i", 0.3058, 0.5992, 0.6048], ["C", "2i", 0.3257, 0.0995, 0.5965], ["C", "2i", 0.4311, 0.6415, 0.1871], ["H", "2i", 0.006, 0.7921, 0.2355], ["H", "2i", 0.0273, 0.8755, 0.8647], ["H", "2i", 0.0322, 0.2345, 0.9312], ["H", "2i", 0.0411, 0.2558, 0.2993], ["H", "2i", 0.0877, 0.8757, 0.4967], ["H", "2i", 0.0905, 0.3908, 0.8878], ["H", "2i", 0.1098, 0.1196, 0.2496], ["H", "2i", 0.1538, 0.5386, 0.1864], ["H", "2i", 0.1993, 0.6829, 0.0318], ["H", "2i", 0.271, 0.7146, 0.3169], ["H", "2i", 0.2865, 0.8418, 0.1599], ["H", "2i", 0.313, 0.152, 0.9228], ["H", "2i", 0.3734, 0.1255, 0.5194], ["H", "2i", 0.4219, 0.5945, 0.0816], ["H", "2i", 0.4432, 0.5654, 0.2278], ["B", "2i", 0.0008, 0.724, 0.1369], ["O", "2i", 0.3259, 0.7887, 0.8683], ["O", "2i", 0.4227, 0.281, 0.1732], ["O", "2i", 0.46, 0.0899, 0.2716], ["N", "2i", 0.1509, 0.9737, 0.725], ["N", "2i", 0.2001, 0.7328, 0.1272], ["N", "2i", 0.4017, 0.194, 0.7459], ["S", "2i", 0.4541, 0.7739, 0.7778], ["F", "2i", 0.1724, 0.6263, 0.5533], ["F", "2i", 0.2278, 0.4531, 0.6201], ["F", "2i", 0.4011, 0.5835, 0.5005]]}}, "values": {"formation_energy_eV_per_atom": -0.51, "energy_above_hull_meV_per_atom": 362, "cohesive_energy_eV_per_atom": 4.27, "band_gap_eV": 5.18, "gap_is_direct": true, "least_direct_gap_eV": 5.18, "density_g_per_cm3": 1.6, "volume_Å3_per_atom": 9.07, "magnetic_order": "none", "covalent_groups_of_non_metals_per_formula_unit": {"C6H15BN3": 1, "CF3O3S": 1}, "dimensions_of_bonding": 0, "is_polar": false, "nearest_neighbours_Å": {"H–N": 1.02, "C–H": 1.08, "H–B": 1.21, "C–N": 1.33, "C–F": 1.34, "O–S": 1.45}, "neighbours": {"C1": "3 H at 1.09 Å and 1 N at 1.45 Å", "C2 and C6": "1 H at 1.08 Å, 1 C at 1.36 Å and 1 N at 1.37 to 1.38 Å (C–C–N 107°)", "C3 and C7": "2 H at 1.09 Å (108° apart), 1 N at 1.46 to 1.48 Å and 1 C at 1.52 Å (N–C–C 113°)", "C4": "1 H at 1.08 Å and 2 N at 1.33 Å (N–C–N 108°)", "C5": "3 F at 1.34 Å and 1 S at 1.85 Å", "H1, H3 and H6": "1 B at 1.21 to 1.22 Å", "H2, H4, H5, H7, H8, H10, H12, H13, H14 and H15": "1 C at 1.08 to 1.09 Å", "H9": "1 N at 1.02 Å, facing 1 O at 2.27 Å (N–H···O 119°)", "H11": "1 N at 1.03 Å, facing 1 O at 1.89 Å (N–H···O 162°)", "B": "3 H (1 at 1.21 and 2 at 1.22 Å) and 1 N at 1.60 Å", "O1, O2 and O3": "1 S at 1.45 to 1.46 Å", "N1 and N3": "3 C at 1.33 to 1.46 Å", "N2": "2 H at 1.02 and 1.03 Å (106° apart), 1 C at 1.48 Å and 1 B at 1.60 Å (C–N–B 115°)", "S": "3 O (2 at 1.45 and 1 at 1.46 Å) and 1 C at 1.85 Å", "F1, F2 and F3": "1 C at 1.34 Å"}, "lowest_mixture_of_other_formulas": [{"formula": "NH4F", "space_group": "P-43m", "share_of_atoms": 0.545, "formation_energy_eV_per_atom": -0.962, "structure_is_from": "our own calculations"}, {"formula": "H3BO3", "space_group": "P-1", "share_of_atoms": 0.212, "formation_energy_eV_per_atom": -1.633, "structure_is_from": "the Materials Project"}, {"formula": "C", "share_of_atoms": 0.212}, {"formula": "S", "share_of_atoms": 0.03}], "energy_above_that_mixture_meV_per_atom": 362}, "measured": ["The calculation began from the structure of COD 7235781 (Rekken et al., J. Mater. Chem. A, 2014, doi:10.1039/C4TA03853C)."], "notes_on_the_results": {"notes": ["DFT reaches this structure both by itself and after a learned potential has taken the relaxation's first steps. No distortion of lower symmetry was looked for, except any that an order of spins or orbitals brings, so the crystal may be unstable against one.", "The crystal's relaxation moved far from the starting structure.", "Its volume ends 6% smaller than in the measured structure from which it began. The calculation leaves out thermal and zero-point expansion.", "The strongest bonds, judged by their lengths, form separate C₆H₁₅BN₃ and CF₃SO₃ groups, and the shortest contact between those is H–O at 1.89 Å. Between atoms other than H it is F–F at 2.52 Å.", "The formation energy is relative to graphite, H₂ molecules, α-rhombohedral B, O₂ molecules, N₂ molecules, orthorhombic S₈ and F₂ molecules.", "The NH₄F in the mixture lies 11 meV per atom below a measured form, which is in space group P6_3mc (COD 2107259).", "No moments survive from a start with parallel spins.", "The band gap is direct, at the zone-boundary point k = (0, 0.5, −0.5). The valence bands are as high at a point near k = (0.03, 0.09, −0.21), to within 0.01 eV. Here k is in the reciprocal axes of the conventional cell."]}, "run_times": {"relaxation_and_ground_state": ["The learned potential PET-MAD, first guess at the structure, which DFT may not use (66 atoms): 50 s on 4 vCPUs (AMD EPYC).", "r²SCAN+rVV10 single point, 2 runs (66 atoms, 18 k-points, spin-polarised): 11 to 12 s each on 16 vCPUs (AMD EPYC).", "r²SCAN+rVV10 relaxation, 5 runs (66 atoms): from 13 s (3×3×3 k-mesh, 2 steps) to 51 s (18 k-points, 26 steps) on 16 vCPUs (AMD EPYC), summing to 2.5 min.", "r²SCAN+rVV10 single point with band energies, 2 runs (66 atoms, 3×3×3 k-mesh): 18 s (bands at 38 k-points) and 30 s (bands at 96 k-points) on 16 vCPUs (AMD EPYC).", "Together these used 62 vCPU-minutes."]}}